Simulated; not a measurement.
{"formula": "NaNi4(CO3)3(OH)3·3H2O", "space_group": "P6_3", "property": "orbital make-up of the electronic states", "method": {"name": "r²SCAN+U+rVV10 (U = 2.4 eV on Ni), with Löwdin's projections of the states", "program": "our DFT code", "known_error": "In our tests on eleven compounds of Cr to Ni, VASP's U, which acts on other orbitals than our DFT code's, gave the d states 1 to 9 points more of the valence edge, in one made the lowest empty state another band's, and moved the d states' centre up by up to 0.4 eV and the anion's p down by up to 0.6 in the five where those were compared, while another choice of orbitals often changes a share by 10 to 60% of itself."}, "notes": ["Our DFT code projects the states on free atoms' orbitals, made orthogonal by Löwdin's method, and our own script averages over energy, so counts and shares are approximate.", "A shell's centre is the mean energy of the middle 80% of its filled states, over all its element's atoms, and its marks are the means around their 10% and 90% points. Its count includes its share of the bonds, so a formally empty shell has one too.", "What a shell has below the lowest energy that is counted, as in the 2s bands of N, O and F, is left out, so its count can be short.", "Energies are from the valence-band top, and states are counted down to −12 eV. A shell may have gaps between its marks, so its centre is a mean and needn't be a level. Weight in a distant band can pull a mark far out, and the centre too.", "The U lowers the filled states of the shell that it acts on and raises the empty ones, so these figures depend on its size.", "The shares of the highest filled and the lowest empty state are means over any states that are degenerate with them. Those within 0.3 eV can differ, since a flatter band nearby can outweigh that state.", "The rest of the states lies in shells that aren't named, such as most elements' outer s, or in no orbital, as between the atoms. Most metals' empty p shells aren't projected on, so their neighbours' counts and shares take in part of that weight.", "The remaining notes are on the crystal's structure and ground state.", "In our tests on oxides of divalent Mn or Ni, the gap in r²SCAN with a U was mostly too narrow, by up to 1.8 eV.", "r²SCAN+U+rVV10 can choose the wrong magnetic order, or give one to a crystal that really has none."], "values": {"filled_shells": {"Ni 3d": {"electrons_per_atom": 8.2, "centre_eV": -2.43, "lower_mark_eV": -5.1, "upper_mark_eV": -0.9}, "H 1s": {"electrons_per_atom": 0.3, "centre_eV": -7.26, "lower_mark_eV": -8.5, "upper_mark_eV": -4.3}, "C 2p": {"electrons_per_atom": 1.4, "centre_eV": -6.65, "lower_mark_eV": -7.9, "upper_mark_eV": -4.6}, "O 2p": {"electrons_per_atom": 4.9, "centre_eV": -3.96, "lower_mark_eV": -8.0, "upper_mark_eV": -1.1}}, "shares_within_0.3_eV_of_the_valence_band_top_percent": {"O 2p": 67, "Ni 3d": 31, "the rest": 2}, "shares_within_0.3_eV_of_the_conduction_band_bottom_percent": {"Ni 3d": 82, "O 2p": 10, "C 2p": 3, "the rest": 4}, "shares_of_the_highest_filled_state_percent": {"O 2p": 67, "Ni 3d": 31, "the rest": 2}, "shares_of_the_lowest_empty_state_percent": {"Ni 3d": 82, "O 2p": 9, "C 2p": 4, "the rest": 4}}, "structure": {"cell": {"a": 10.269, "c": 6.051}, "sites": [["Na", "2a", 0, 0, -0.0108], ["Ni", "2b", "1/3", "2/3", 0.2281], ["Ni", "6c", 0.0024, 0.4878, 0.1165], ["H", "6c", 0.0288, 0.2399, 0.2111], ["H", "6c", 0.0825, 0.8044, 0.2358], ["H", "6c", 0.1628, 0.4437, 0.4334], ["C", "6c", 0.2175, 0.7817, 0.8586], ["O", "6c", 0.0859, 0.4216, 0.8578], ["O", "6c", 0.0925, 0.1966, 0.2413], ["O", "6c", 0.139, 0.5187, 0.381], ["O", "6c", 0.1368, 0.7343, 0.6851], ["O", "6c", 0.1823, 0.7019, 0.0369]], "relaxed_in": "r²SCAN+U+rVV10 (U = 2.4 eV on Ni)", "starting_structure": "a calculated one from the Materials Project"}, "ground_state": {"method": "r²SCAN+U+rVV10", "program": "our DFT code", "energy_above_hull_meV_per_atom": 6, "magnetic_order": "antiferromagnetic"}, "run_times": {"this_property": ["Our DFT code, r²SCAN+U+rVV10 single point with density of states (64 atoms, 36 k-points, 441-point k-mesh for the density of states, spin-polarised): 11 min on 16 vCPUs (AMD EPYC)."]}}